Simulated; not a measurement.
{"formula": "GaH2Br5", "space_group": "P1", "property": "Bader charges", "method": {"name": "r²SCAN+rVV10, with Bader's analysis of the density", "program": "our DFT code", "known_error": "In our tests on over 100 crystals, our DFT code's and VASP's mean charges of an element differed by 0.01 e in the median, and by about 0.3 e at most, in perchlorates, where our DFT code's match a calculation with all the electrons."}, "notes": ["Sites are numbered by element in the order of the structure's list, and are given only where an element's atoms differ by 0.05 e or more.", "A Bader charge is not an oxidation state: in a salt it's usually smaller, and in an alloy it also counts how the atoms share the space.", "Our own script averages the atoms' charges, and gives any maximum of the density on a bond between two like atoms of a non-metal or metalloid to those atoms.", "The remaining notes are on the crystal's structure and ground state.", "The gap of a halide in r²SCAN+rVV10 is typically 25 to 35% too narrow, by our tests."], "structure": {"cell": {"a": 5.376, "b": 6.898, "c": 6.833, "alpha": 79.65, "beta": 67.74, "gamma": 65.17}, "sites": [["Ga", "1a", 0, 0, 0], ["H", "1a", 0.0338, 0.3944, 0.6123], ["H", "1a", 0.3591, 0.0807, 0.2251], ["Br", "1a", 0.0438, 0.2722, 0.1364], ["Br", "1a", 0.2058, 0.5205, 0.5076], ["Br", "1a", 0.4147, 0.6997, 0.9299], ["Br", "1a", 0.616, 0.9191, 0.3041], ["Br", "1a", 0.8121, 0.1328, 0.7306]], "relaxed_in": "r²SCAN+rVV10", "starting_structure": "a calculated one from the Alexandria database"}, "values": {"mean_charges_e": {"Ga": 1.39, "H": 0.23, "Br": -0.37}, "charges_of_unlike_sites_e": {"H1": 0.18, "H2": 0.28, "Br1": -0.41, "Br2": -0.2, "Br3": -0.48, "Br4": -0.27, "Br5": -0.48}, "mean_basin_volumes_Å3": {"Ga": 13.0, "H": 4.6, "Br": 38.0}}, "ground_state": {"method": "r²SCAN+rVV10", "program": "our DFT code", "energy_above_hull_meV_per_atom": 13, "magnetic_order": "none"}, "run_times": {"this_property": ["Our DFT code, r²SCAN+rVV10 single point with Bader charges (8 atoms, 210 k-points): 17 s on 16 vCPUs (Intel Xeon)."]}}